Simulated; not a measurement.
{"formula": "LaSn2", "space_group": "Cmmm", "property": "surface energy and work function", "of": {"face": "(1 1 0)", "terminations": ["Sn, with La at 0.72 Å beneath it as cut", "Sn, with Sn at 0.84 Å and La at 1.56 Å beneath it as cut"]}, "method": {"name": "r²SCAN on a slab", "program": "dft", "known_error": "In our r²SCAN tests, work functions were 0.2 eV too low on average and up to 0.7 (37 faces of 16 crystals), and five elements' mean surface energies within 21% of measurement; compounds' are untested."}, "notes": ["The surface stress is rough: in our test on one face of a metal, it went from 0.8 to 1.9 N/m with the mesh and the thickness.", "The cut breaks 14.7 La–Sn (3.30 to 3.35 Å) and 7.3 Sn–Sn (2.99 to 3.25 Å) bonds per nm², for the two new faces together.", "The slab's two sides differ, so its energy and stress are their means, and any pair of numbers is in the order of the terminations.", "The slab is bare and stoichiometric. A learned potential (PET-OMat) chose its cut and starting positions, from which r²SCAN relaxed it, with its middle held. A reconstruction may have been missed, and no other thickness was tried.", "The values leave out spin–orbit coupling."], "caution": "Some of these results are doubtful; see the notes after them.", "structure": {"cell": {"a": 4.518, "b": 16.908, "c": 4.665}, "sites": [["La", "4i", 0, 0.3575, 0], ["Sn", "2a", 0, 0, 0], ["Sn", "2c", 0.5, 0, 0.5], ["Sn", "4j", 0, 0.1919, 0.5]], "relaxed_in": "r²SCAN", "starting_structure": "a calculated one from the Materials Project", "slab": {"atoms": 24, "thickness_A": 17.5, "surface_cell": {"a": 4.67, "b": 8.75, "gamma": 90.0}}}, "values": {"mean_surface_energy_J_per_m2": 0.81, "work_function_eV": [3.74, 4.17], "mean_tensile_surface_stress_averaged_over_directions_N_per_m": 1.2, "outer_atoms_move_out_from_slab_middle_A": [{"Sn": -0.07}, {"Sn": 0.15}]}, "ground_state": {"method": "r²SCAN", "program": "dft", "energy_above_hull_meV_per_atom": 15, "magnetic_order": "none"}, "notes_on_the_results": {"notes": ["Another cut of this face, which the learned potential puts about as low or lower, wasn't calculated to the end or failed a check."]}, "run_times": {"this_property": ["The learned potential PET-OMat, first guess at the structure, which DFT may not use (6 atoms): 9 s on 4 vCPUs (AMD EPYC).", "The learned potential PET-OMat, screening and relaxations of candidate slabs, 3 runs (at most 112 atoms): from 40 s (1 face) to 3.0 min (14 faces) on 16 vCPUs (Intel Xeon), summing to 4.4 min.", "r²SCAN relaxation in a fixed cell, 6 runs (cell with vacuum): from 19 s (12 atoms, 64 k-points, 6 steps) to 2.6 min (36 atoms, 24 k-points, 12 steps) on 16 vCPUs (AMD EPYC), summing to 9.5 min.", "r²SCAN single point, 11 runs: from 17 s (12 atoms, 144 k-points, cell with vacuum) to 97 s (48 atoms, 48 k-points, cell with vacuum) on 16 vCPUs (AMD EPYC), summing to 8.8 min.", "Together these used 6.1 vCPU-hours.", "These runs were for 6 cuts of its faces together."]}}